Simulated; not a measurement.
{"formula": "Sc5MgAu4", "space_group": "P4/mmm", "property": "electric field gradients and quadrupole couplings", "method": {"name": "r²SCAN", "program": "dft", "known_error": "These runs use's own PAW data, which differ from the ground state's."}, "notes": ["The gradients are for atoms at rest. Vzz is the tensor's principal value of largest size. A coupling is the size of eQVzz/h, for the isotope's tabulated quadrupole moment Q (Stone, IAEA, INDC(NDS)-0833, 2021). A site's number counts its element's sites in the structure's order.", "Spin–orbit coupling is left out, which can move the gradients at and beside Au. In our tests it moved some heavy elements' by next to nothing, and Bi's in Bi₂Se₃ by over half."], "caution": "Some of these results are doubtful; see the notes after them.", "structure": {"cell": {"a": 3.432, "c": 17.04}, "sites": [["Sc", "1a", 0, 0, 0], ["Sc", "2g", 0, 0, 0.1944], ["Sc", "2g", 0, 0, 0.3869], ["Mg", "1d", 0.5, 0.5, 0.5], ["Au", "2h", 0.5, 0.5, 0.0987], ["Au", "2h", 0.5, 0.5, 0.2971]], "relaxed_in": "r²SCAN", "starting_structure": "a calculated one from the Alexandria database"}, "values": {"sites": {"Sc1": {"Vzz_1e21_V_per_m2": -0.2, "asymmetry": 0.0, "isotope": "45Sc", "quadrupole_coupling_size_MHz": 1.04, "highest_NQR_line_MHz": 0.224}, "Sc2": {"Vzz_1e21_V_per_m2": 0.13, "asymmetry": 0.0, "isotope": "45Sc", "quadrupole_coupling_size_MHz": 0.709, "highest_NQR_line_MHz": 0.152}, "Sc3": {"Vzz_1e21_V_per_m2": 0.69, "asymmetry": 0.0, "isotope": "45Sc", "quadrupole_coupling_size_MHz": 3.65, "highest_NQR_line_MHz": 0.782}, "Mg": {"Vzz_1e21_V_per_m2": 0.9, "asymmetry": 0.0, "isotope": "25Mg", "quadrupole_coupling_size_MHz": 4.35, "highest_NQR_line_MHz": 1.3}, "Au1": {"Vzz_1e21_V_per_m2": 2.77, "asymmetry": 0.0, "Vzz_axis": "along c", "isotope": "197Au", "quadrupole_coupling_size_MHz": 36.6, "highest_NQR_line_MHz": 18.3}, "Au2": {"Vzz_1e21_V_per_m2": -6.94, "asymmetry": 0.0, "Vzz_axis": "along c", "isotope": "197Au", "quadrupole_coupling_size_MHz": 91.8, "highest_NQR_line_MHz": 45.9}}}, "ground_state": {"method": "r²SCAN", "program": "dft", "energy_above_hull_meV_per_atom": 63, "magnetic_order": "none"}, "notes_on_the_results": {"notes": ["At Au1, a coarser mesh of k-points changes the gradient by 6%.", "By Löwdin's projections in the DFT code, Au1's d orbitals hold 9.60 electrons, and dxy + dx²−y² − (dxz + dyz)/2 − dz² is 0.00, with z along the axis of Vzz; Au2's d orbitals hold 9.59 electrons, and dxy + dx²−y² − (dxz + dyz)/2 − dz² is 0.00, with z along the axis of Vzz. These counts move charge from anions to cations, so they compare only between sites with like neighbours, and to about 0.03 electron. A positive imbalance makes Vzz more positive, but uneven p orbitals, which aren't counted, often outweigh it.", "The gradient at Au1 and Au2 is less sure than the known error says. Those of linear gold(I) were 11 to 38% too small, and those of square-planar gold(III) up to 1.9 mm/s off, most of all where the measured one is near zero.", "At Sc1, Sc2, Sc3 and Mg, a coarser mesh of k-points may change the gradient by up to a quarter, or by 0.04 × 10²¹ V/m² where it is small."]}, "run_times": {"this_property": ["r²SCAN single point with electric field gradients (10 atoms, 1,944 k-points): 1.8 min on 4 vCPUs (Intel Xeon).", "r²SCAN single point with electric field gradients on a coarser k-mesh as a check (10 atoms, 1,014 k-points): 87 s on 4 vCPUs (Intel Xeon).", "r²SCAN single point (10 atoms, 392 k-points): 28 s on 4 vCPUs (AMD EPYC).", "Together these used 15 vCPU-minutes."]}}